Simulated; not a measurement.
{"formula": "W7MoSe16", "space_group": "P-6m2", "property": "point defect", "of": {"defect": "Fe on W's site", "site": ["W", "3k", 0.8327, 0.1673, 0.5]}, "method": {"name": "HSE06 supercell at one k-point, with the atoms held where r²SCAN+rVV10 left them after a search in PBEsol, and corrected for its size", "program": "VASP 6.6.1, with our DFT code for the band gap and the permittivities, and pydefect 0.10.1 for the correction", "known_error": "Twelve levels of V to Ni in five semiconductors, none an oxide or halide, lay 0.2 eV too near the valence band on average and up to 0.75."}, "notes": ["Charges from +2 to −4 were calculated, in a supercell of 72 atoms whose images lie 11.4 Å apart. There, at one mean-value k-point, away from Γ, VASP relaxed 36 defect structures with PBEsol, and then, with r²SCAN+rVV10, the best at each charge that the defect held. A relaxation stops, often at its first step in the second functional, once it is predicted to gain under 4 meV more in the first or 8 meV in the second, and that gain is counted. One that runs out of steps may have up to 50 meV left. The size correction (after Kumagai and Oba) uses a static permittivity of 6.4 to 14.8 by axis. Of three sites it is on the one that is lowest at a charge of −2, by 0.02 and 0.05 eV in PBEsol. Its other charges were started only there, and on another site its levels may differ.", "Only the nearest neighbours are listed, so longer bonds may be left out."], "caution": "Some of these results are doubtful; see the notes after them.", "structure": {"cell": {"a": 6.602, "c": 13.143}, "sites": [["W", "1a", 0, 0, 0], ["W", "3j", 0.5, 0.5, 0], ["W", "3k", 0.8327, 0.1673, 0.5], ["Mo", "1d", "1/3", "2/3", 0.5], ["Se", "2g", 0, 0, 0.3737], ["Se", "2h", "1/3", "2/3", 0.1267], ["Se", "6n", 0.5001, 0.4999, 0.3734], ["Se", "6n", 0.8333, 0.1667, 0.1267]], "relaxed_in": "r²SCAN+rVV10", "starting_structure": "an ordered model of a disordered alloy, made by putting other elements into a structure from the Materials Project or the Crystallography Open Database and relaxing it with the learned potential PET-OMat"}, "values": {"host_band_gap_eV": 1.48, "stable_charges": null, "transition_levels": [{"charges": "+1/0", "above_valence_band_eV": null, "below_conduction_band_eV": null}, {"charges": "0/-1", "above_valence_band_eV": null, "below_conduction_band_eV": null}, {"charges": "-1/-2", "above_valence_band_eV": null, "below_conduction_band_eV": null}, {"charges": "-2/-3", "above_valence_band_eV": null, "below_conduction_band_eV": null}]}, "ground_state": {"method": "r²SCAN+rVV10", "program": "our DFT code", "energy_above_hull_meV_per_atom": 0, "magnetic_order": "none"}, "notes_on_the_results": {"notes": ["VASP then ran HSE06 on six of the defect's structures and on the perfect cell, with the atoms held. Those are the states that were stable in r²SCAN or might become so, and the hybrid hasn't tested any other charge. The valence-band top is the perfect cell's highest level, moved by r²SCAN's step from its k-point to the true top, and the gap of 1.5 eV is HSE06's by our DFT code. These values leave out spin–orbit coupling, which narrows the ground state's gap by 0.07 eV.", "As the Fermi level rises through the gap, the defect's charge seems to go from +1 to 0, then −1, then −2, then −3. (+1/0) isn't settled, and came out 0.16 eV above the valence-band top and 1.32 eV below the conduction-band bottom. (0/−1) isn't settled, and came out 0.85 eV above the valence-band top and 0.63 eV below the conduction-band bottom. (−1/−2) isn't settled, and came out 1.08 eV above the valence-band top and 0.40 eV below the conduction-band bottom. (−2/−3) isn't settled, and came out 1.39 eV above the valence-band top and 0.09 eV below the conduction-band bottom.", "Counting from the valence-band top, the study from r²SCAN+rVV10's energies, in the same gap, has (+1/0) at 0.21 eV; (0/−1) at 0.88 eV; (−1/−2) at 1.21 eV.", "At a charge of −2, with four unpaired electrons and 70% of the atoms' spin on one Fe, it has 6 Se at 2.40 to 2.59 Å, where W had 6 Se at 2.53 Å. At a charge of −3, with five unpaired electrons and 74% of the atoms' spin on one Fe, it has 6 Se at 2.52 Å, where W had 6 Se at 2.53 Å. At a charge of −1, with three unpaired electrons and 57% of the atoms' spin on one Fe, it has 6 Se at 2.42 Å, where W had 6 Se at 2.53 Å. At a charge of 0, with two unpaired electrons and 54% of the atoms' spin on one Fe, it has 6 Se at 2.40 to 2.43 Å, where W had 6 Se at 2.53 Å. At a charge of +1, with one unpaired electron and 48% of the atoms' spin on one Fe, it has 6 Se at 2.39 to 2.44 Å, where W had 6 Se at 2.53 Å.", "Where Fe has a partly filled d or f shell, its levels are less sure, since its structures and spins are r²SCAN's, and a hybrid too can misplace such a shell. At a charge of +1 the host's own atoms have taken moments in the hybrid, which the runs without spin lack. That can make it far too stable, so these levels and energies can't be trusted. That near the conduction-band bottom, and at so high a charge, (−2/−3) may not lie in the gap at all, given the error of the correction for the cell's size.", "The remaining notes are on the crystal's structure and ground state.", "At its size, the gap in r²SCAN+rVV10 is typically 20 to 40% too narrow, by our tests, and can be under half the real one."]}, "run_times": {"this_property": ["Our DFT code, r²SCAN single point, 2 runs (24 atoms): 18 s (32 k-points) and 41 s (108 k-points) on 4 vCPUs (AMD EPYC 9R45).", "Our DFT code, r²SCAN single point with band energies (24 atoms, 32 k-points, bands at 40 k-points): 27 s on 16 vCPUs (AMD EPYC).", "Our DFT code, r²SCAN single point with band energies, 3 runs (24 atoms): from 33 s (32 k-points, bands at 8 k-points) to 36 s (75 k-points, bands at 4 k-points) on 4 vCPUs (AMD EPYC), summing to 1.7 min.", "Our DFT code, HSE06 single point with band energies (24 atoms, 32 k-points, bands at 2 k-points): 2.4 min on 32 vCPUs (AMD EPYC).", "Our DFT code, r²SCAN DFPT Γ-point phonons, permittivity and Born charges with their ground state (24 atoms, 75 k-points, further k-points of its own for the field's response): 4.9 min on 16 vCPUs (AMD EPYC).", "pydefect, finite-size charge corrections, 42 runs: 2 to 4 s each on 4 vCPUs, summing to 1.7 min.", "Its runs, timed or not, include those on the perfect crystal, and the semilocal search for the defect's structures."]}}